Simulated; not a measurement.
{"formula": "YPd4Au8", "space_group": "I4/mmm", "property": "orbital make-up of the electronic states", "method": {"name": "r²SCAN, with Löwdin's projections of the states", "program": "our DFT code", "known_error": "In our tests on 61 crystals, our DFT code and VASP agreed within 0.05 eV on a centre and 1 point on a share nine times in ten, but another choice of orbitals often changes a share by 10 to 60% of itself, and typically moves a centre by 0.1 eV, or by 0.3 for an early metal's d and 0.7 for a metal's p."}, "notes": ["Our DFT code projects the states on free atoms' orbitals, made orthogonal by Löwdin's method, and our own script averages over energy, so counts and shares are approximate.", "A shell's centre is the mean energy of the middle 80% of its filled states, over all its element's atoms, and its marks are the means around their 10% and 90% points. Its count includes its share of the bonds, so a formally empty shell has one too.", "Energies are from the Fermi level, and states are counted down to −12 eV, or −17 for Y 4d. A shell may have gaps between its marks, so its centre is a mean and needn't be a level. Weight in a distant band can pull a mark far out, and the centre too.", "Densities of states are of both spins, and are converged to about 5%, except beside narrow peaks and in dips. Those at the Fermi level are averaged over about 0.1 eV, so beside a steep edge they take in its tail.", "The d shell of Y is wide enough to take in part of the neighbours' states, so its weight in the filled states and at the Fermi level can be too high.", "These states are calculated without spin–orbit coupling, which would split Au 5d."], "caution": "Some of these results are doubtful; see the notes after them.", "values": {"filled_shells": {"Y 4d": {"electrons_per_atom": 1.8, "centre_eV": -3.48, "lower_mark_eV": -5.9, "upper_mark_eV": -0.7}, "Pd 4d": {"electrons_per_atom": 9.4, "centre_eV": -2.55, "lower_mark_eV": -5.3, "upper_mark_eV": -0.9}, "Au 5d": {"electrons_per_atom": 9.7, "centre_eV": -4.16, "lower_mark_eV": -5.8, "upper_mark_eV": -1.9}}, "states_at_the_fermi_level_per_eV_per_atom": 0.3, "mean_states_per_eV_per_atom_in_ranges_from_the_fermi_level": {"−1.5 to 0 eV": 0.83, "−0.3 to 0 eV": 0.35, "0 to 0.3 eV": 0.32, "0 to 1.5 eV": 0.35}, "shares_at_the_fermi_level_percent": {"Pd 4d": 29, "Au 5d": 18, "Y 4d": 7, "the rest": 45}, "states_at_the_fermi_level_per_eV_per_atom_of_its_element": {"Y 4d": 0.29, "Pd 4d": 0.29, "Au 5d": 0.09}}, "structure": {"cell": {"a": 9.162, "c": 5.613}, "sites": [["Y", "2a", 0, 0, 0], ["Pd", "8f", 0.25, 0.25, 0.25], ["Au", "8i", 0.3322, 0, 0], ["Au", "8j", 0.2823, 0.5, 0]], "relaxed_in": "r²SCAN", "starting_structure": "a calculated one from the Alexandria database"}, "ground_state": {"method": "r²SCAN", "program": "our DFT code", "energy_above_hull_meV_per_atom": 53, "magnetic_order": "none"}, "notes_on_the_results": {"notes": ["Within 1.5 eV of the Fermi level the density of states, per eV and atom and averaged over about 0.1 eV, is highest (1.63) at the lower end of that range. Within 1.5 eV of the Fermi level it is lowest (0.26) at +1.05 eV.", "The rest of the states lies in shells that aren't named, such as most elements' outer s, or in no orbital, as between the atoms. At the Fermi level it is so large that the named shells are a poor description. Most metals' empty p shells aren't projected on, so their neighbours' counts and shares take in part of that weight."]}, "run_times": {"this_property": ["Our DFT code, r²SCAN single point with density of states (13 atoms, 8×8×8 k-mesh, 14×14×14 k-mesh for the density of states): 80 s on 16 vCPUs (Intel Xeon)."]}}